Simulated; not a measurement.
{"formula": "Sc3Zr2Al", "space_group": "Cmmm", "property": "magnetic moments under pressure", "method": {"name": "r²SCAN, from cells of slightly less and more volume with the shape and atoms relaxed, at 0 K", "program": "dft", "known_error": "In our tests of r²SCAN on three strongly magnetic metals, the net moment's fall with pressure was within 12% of the measured one in two of them, but three times too small in YFe₂, and in 29 crystals whose d ln m/d ln V was 1 or more, another meta-GGA found no magnetic order in half, and typically differed by a factor of two in the rest."}, "caution": "The crystal's structure or ground state is in some doubt; see the notes after the results.", "structure": {"cell": {"a": 4.392, "b": 13.407, "c": 4.558}, "sites": [["Sc", "2a", 0, 0, 0], ["Sc", "4i", 0, 0.3314, 0], ["Zr", "4j", 0, 0.1641, 0.5], ["Al", "2c", 0.5, 0, 0.5]], "relaxed_in": "r²SCAN", "starting_structure": "a calculated one from the Alexandria database"}, "values": {"log_moment_slope_with_log_volume": 1.06, "hydrostatic_bulk_modulus_GPa": 74.1}, "ground_state": {"method": "r²SCAN", "program": "dft", "energy_above_hull_meV_per_atom": 53, "magnetic_order": "ferromagnetic"}, "notes_on_the_results": {"notes": ["With 2% less and more volume (steps of 0.02 in ln V), and the shape and atoms relaxed, in the same magnetic order, the pressure changes by +1.53 and −1.43 GPa, which is a bulk modulus of 74.1 GPa. Each 1% of volume changes a by 0.34%, b by 0.32% and c by 0.34%.", "The integral of the spin density's size, which is 0.22 μB per atom, changes by −2.24% when squeezed and by +2.01% when stretched, so d ln m/d ln V is 1.06. The net moment changes by −0.020 and +0.019 μB per formula unit.", "The remaining notes are on the crystal's structure and ground state.", "DFT often gives a metal weak moments that the real one lacks, so this one's may not be real."]}, "run_times": {"this_property": ["r²SCAN relaxation in a fixed cell, 6 runs (6 atoms, 648 k-points, spin-polarised): from 13 s to 27 s (both of those: 2 steps) on 16 vCPUs (AMD EPYC), summing to 2.1 min."]}}